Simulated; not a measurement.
{"formula": "Ba4MgIn2", "space_group": "R-3m", "property": "Bader charges", "method": {"name": "r²SCAN, with Bader's analysis of the density", "program": "our DFT code", "known_error": "In our tests on over 100 crystals, our DFT code's and VASP's mean charges of an element differed by 0.01 e in the median, and by about 0.3 e at most, in perchlorates, where our DFT code's match a calculation with all the electrons."}, "notes": ["A Bader charge is not an oxidation state: in a salt it's usually smaller, and in an alloy it also counts how the atoms share the space.", "Our own script averages the atoms' charges, and gives any maximum of the density on a bond between two like atoms of a non-metal or metalloid to those atoms.", "Electrons between the atoms, as in an electride, count as an atom's unless the density has a maximum there."], "structure": {"cell": {"a": 6.035, "c": 29.458}, "sites": [["Ba", "6c", 0, 0, 0.1263], ["Ba", "6c", 0, 0, 0.3773], ["Mg", "3a", 0, 0, 0], ["In", "6c", 0, 0, 0.2532]], "relaxed_in": "r²SCAN", "starting_structure": "a calculated one from the Alexandria database"}, "values": {"mean_charges_e": {"Ba": 1.02, "Mg": -0.38, "In": -1.86}, "mean_basin_volumes_Å3": {"Ba": 36.9, "Mg": 36.4, "In": 62.9}}, "ground_state": {"method": "r²SCAN", "program": "our DFT code", "energy_above_hull_meV_per_atom": 71, "magnetic_order": "none"}, "run_times": {"this_property": ["Our DFT code, r²SCAN single point with Bader charges (7 atoms, 256 k-points): 21 s on 4 vCPUs (AMD EPYC)."]}}